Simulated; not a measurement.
{"series": "Fluorite oxides with 1 Sr on cation sites and 1 anion vacancy, in a cell of 32 formula units, as a (001) film at -3% strain", "what_changes": "the host", "about": "These values are gathered from the members' own records, and the series may have further members that aren't given here. A pair of members is compared in the methods that have both. The methods disagree on it if two put it in opposite orders, each by more than any stated margin, and it's otherwise too close to tell if one is within that margin. Signs are counted likewise. A percentage is null where the mean size is within the margin. Agreement between methods doesn't show that they're right.", "quantities": [{"quantity": "the monoclinic (P2₁/c) phase's energy over that of the polar phase in the film's named orientation, in meV per formula unit"}, {"quantity": "the tetragonal (P4₂/nmc) phase's energy over that of the polar phase in the film's named orientation, in meV per formula unit"}, {"quantity": "the best-oriented polar phase's energy over that of the polar phase in the film's named orientation, in meV per formula unit"}, {"quantity": "the polar phase's gap, in eV", "methods_and_checks": ["DFT, from structures that the learned potential PET-MAD proposed. Each semilocal functional has its own relaxations, and any other method is a single point on those of r²SCAN+rVV10. A film is a bulk cell, strained from its own composition's stress-free polar phase. The gap counts a defect's level. The nearest checks against measurements follow. The HSE06 gap, against a film of Hf0.5Zr0.5O2: 6% too high on 1 value (mark 10%). This met our marks."], "members": [{"member": "Hf0.5Zr0.5O2"}, {"member": "HfO2"}, {"member": "ZrO2"}], "agreement": {"margin": 0.03, "all methods": {"on_each_member's_sign": {"agree": 3, "disagree": 0}, "on_each_pair's_order": {"agree": 3, "disagree": 0}}}}, {"quantity": "the barrier to uniform reversal by the tetragonal structure, in meV per formula unit"}, {"quantity": "the barrier to uniform reversal across the cation planes, in meV per formula unit"}, {"quantity": "the barrier on the lowest free path found, in meV per formula unit"}, {"quantity": "the polarisation that reverses by the tetragonal structure, in μC/cm²", "methods_and_checks": ["DFT, from structures that the learned potential PET-MAD proposed. Each semilocal functional has its own relaxations, and any other method is a single point on those of r²SCAN+rVV10. A film is a bulk cell, strained from its own composition's stress-free polar phase. The nearest checks against measurements follow, for r²SCAN+rVV10. The polarisation by the tetragonal route, against spontaneous ones inferred from Y-doped HfO2 films: 12% off on 3 values (mark 20%). This met our marks. That polarisation, against √3 times the remanent one of (111) HfO2 films with Ce, Y or Zr: 2.1 times as large on 5 values (mark 20%); the changes are 46% off; 2 of 2 go the right way. This missed our marks. A remanent value counts only the part of a film that is polar and switches."], "members": [{"member": "Hf0.5Zr0.5O2", "note": "Its own record lists a doubt. In LDA, the reversed state of the route by the tetragonal structure distorted past our own limits for counting it as that phase, or changed its variant."}, {"member": "HfO2"}, {"member": "ZrO2", "note": "Its own record lists a doubt. In LDA, the reversed state of the route by the tetragonal structure relaxed to a structure nearer to the tetragonal phase."}], "agreement": {"margin": 0.3, "all methods": {"on_each_member's_sign": {"agree": 3, "disagree": 0}, "on_each_pair's_order": {"agree": 3, "disagree": 0}}}}, {"quantity": "the polarisation that reverses across the cation planes, in μC/cm²", "methods_and_checks": ["DFT, from structures that the learned potential PET-MAD proposed. Each semilocal functional has its own relaxations, and any other method is a single point on those of r²SCAN+rVV10. A film is a bulk cell, strained from its own composition's stress-free polar phase. The nearest checks against measurements follow, for r²SCAN+rVV10. The polarisation by the tetragonal route, against spontaneous ones inferred from Y-doped HfO2 films: 12% off on 3 values (mark 20%). This met our marks. That polarisation, against √3 times the remanent one of (111) HfO2 films with Ce, Y or Zr: 2.1 times as large on 5 values (mark 20%); the changes are 46% off; 2 of 2 go the right way. This missed our marks. A remanent value counts only the part of a film that is polar and switches."], "members": [{"member": "Hf0.5Zr0.5O2"}, {"member": "HfO2"}, {"member": "ZrO2"}], "agreement": {"margin": 0.3, "all methods": {"on_each_member's_sign": {"agree": 3, "disagree": 0}, "on_each_pair's_order": {"agree": 2, "disagree": 0, "too_close_to_tell": 1}}}}]}